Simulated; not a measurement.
{"formula": "ScVCo2Sb2", "space_group": "Pmn2_1", "property": "elastic stiffness", "method": {"name": "r²SCAN, from the stresses under strains of about 1% with the atoms relaxed, at 0 K", "program": "dft", "known_error": "In our tests of r²SCAN on semiconductors and insulators without moments, the bulk modulus was typically 6% from the measured one (167 crystals), and the shear modulus 4%, mostly too high (57)."}, "notes": ["The constants are the independent ones, in Voigt's notation, with x along a and y in the plane of a and b.", "The first three moduli are a polycrystal's, as Hill's means of Reuss's and Voigt's bounds, and they give the sound speeds and the Debye temperature. The hydrostatic bulk modulus is a single crystal's, in the limit of zero pressure. The minimum conductivity is Cahill's estimate of what vibrations alone would carry in the same solid fully disordered, at high temperature, and isn't the crystal's.", "An elastically stable crystal can still have unstable vibrations.", "The values leave out spin–orbit coupling."], "caution": "The crystal's structure or ground state is in some doubt; see the notes after the results.", "structure": {"cell": {"a": 4.186, "b": 8.305, "c": 5.901}, "sites": [["Sc", "2a", 0, 0.1247, 0], ["V", "2a", 0, 0.6245, 0.0271], ["Co", "2a", 0, 0.3886, 0.2783], ["Co", "2a", 0, 0.8507, 0.2396], ["Sb", "2a", 0, 0.1278, 0.4988], ["Sb", "2a", 0, 0.6227, 0.5309]], "relaxed_in": "r²SCAN", "starting_structure": "a calculated one from the Open Quantum Materials Database"}, "values": {"bulk_modulus_GPa": 138, "shear_modulus_GPa": 77.7, "young_modulus_GPa": 196, "poisson_ratio": 0.26, "elastically_stable": true, "elastic_constants_GPa": {"C11": 242, "C12": 98.9, "C13": 74.6, "C22": 234, "C23": 76.7, "C33": 264, "C44": 72.5, "C55": 67.3, "C66": 89.2}, "density_g_per_cm3": 7.4, "hydrostatic_bulk_modulus_GPa": 138, "bulk_modulus_bounds_GPa": [138, 138], "shear_modulus_bounds_GPa": [76.9, 78.4], "universal_anisotropy_index": 0.09, "bulk_over_shear_modulus": 1.77, "young_moduli_along_x_y_z_GPa": [193, 184, 230], "linear_compressibilities_along_x_y_z_per_TPa": [2.38, 2.49, 2.39], "longitudinal_sound_speed_km_per_s": 5.71, "transverse_sound_speed_km_per_s": 3.24, "mean_sound_speed_km_per_s": 3.6, "debye_temperature_K": 416, "minimum_lattice_thermal_conductivity_W_per_m_K": 1.0}, "ground_state": {"method": "r²SCAN", "program": "dft", "energy_above_hull_meV_per_atom": 0, "magnetic_order": "none"}, "notes_on_the_results": {"notes": ["The remaining notes are on the crystal's structure and ground state.", "Without spin–orbit coupling, a narrow gap in r²SCAN of a compound of Sb, Te, Hg or Tl can be too wide as well as too narrow."]}, "run_times": {"this_property": ["r²SCAN relaxation in a fixed cell for the elastic constants, 6 runs (12 atoms, 240 k-points, 4 steps): 39 to 62 s each on 16 vCPUs (AMD EPYC), summing to 5.1 min."]}}